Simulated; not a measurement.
{"formula": "HfTa3Co2", "space_group": "Fmm2", "property": "optical response and colour of a metal", "method": {"name": "r²SCAN", "program": "dft", "known_error": "In our tests on 21 metals, its reflectance near 633 nm missed the measured one by 4 percentage points in the median, but by 19 to 28 in copper, TiN and AuAl₂, and in an earlier test by 38 in VN."}, "notes": ["The spectrum is that of independent particles, without local fields or spin–orbit coupling. The free electrons' damping isn't calculated, but taken as 0.1 eV. The transitions between bands are smeared by 0.1 eV, and their lifetimes, which would smooth peaks and dips, are left out.", "A reflectance is a flat surface's at normal incidence, and the colour is that of its mirror reflection in daylight. They and ε are means over polarisations. The film is free-standing and has that mean ε, and the sunlight is AM1.5G. The sphere is far smaller than the wavelength, and a value for a range is a mean over photon energy.", "The lowest plasmon is taken as the first energy at which ε₁ rises through zero with an ε₂ under 2, or under 5 if that zero is sharp. The strongest peak of energy loss can lie far higher. Over 8 eV ε₁ often grazes zero, so the plasmon can be many eV wide, and another zero could have counted. Its energy hasn't been tested against measurement.", "The remaining notes are on the crystal's structure and ground state.", "r²SCAN puts the magnetic metals Cr, Fe and Co too low in energy beside many of their compounds, so one that has been made can seem unstable, most of all where that element is among its competing phases."], "values": {"unscreened_plasma_energy_of_free_electrons_eV": 2.83, "least_unscreened_plasma_energy_over_polarisations_eV": 2.74, "polarisation_of_plasmon_and_onset": "none, as they are those of the mean ε", "lowest_plasmon_eV": 19.92, "interband_onset_eV": null, "reflectance_percent": {"450 nm": 56, "550 nm": 58, "633 nm": 61, "650 nm": 61}, "permittivity_at_633_nm": {"ε1": -3.1, "ε2": 28}, "interband_ε2": {"0.5 eV": 126, "0.75 eV": 70, "1 eV": 46, "1.25 eV": 42, "1.5 eV": 38, "2 eV": 27, "3 eV": 19, "5 eV": 10}, "plasmonic_quality_−ε1/ε2_at_633_nm": 0.11, "colour_CIELAB": {"L*": 81, "a*": 2, "b*": 3, "C*": 3}, "sunlight_absorbed_by_an_opaque_piece_percent": 37, "daylight_through_a_10_nm_film_percent": 18, "width_of_hyperbolic_range_eV": 0.0, "absorption_of_a_small_sphere_in_water_um2_per_um3": {"400 to 700 nm": 12, "700 to 1350 nm": 3.7}, "mean_interband_ε2_from_800_to_2500_nm": 59}, "structure": {"cell": {"a": 5.065, "b": 8.731, "c": 8.555}, "sites": [["Hf", "4a", 0, 0, 0], ["Ta", "4a", 0, 0, 0.3283], ["Ta", "8c", 0, 0.1615, 0.6605], ["Co", "8b", 0.25, 0.25, 0.4092]], "relaxed_in": "r²SCAN", "starting_structure": "a calculated one from the Open Quantum Materials Database"}, "ground_state": {"method": "r²SCAN", "program": "dft", "energy_above_hull_meV_per_atom": 69, "magnetic_order": "none"}, "notes_on_the_results": {"notes": ["The free electrons' plasma energy is 2.83 eV (2.7 along a, 3.0 along b and 2.7 along c). The mean ε₁ first rises through zero at 0.20 eV, but with an ε₂ of 264 that is too damped to count as a plasmon. The lowest zero that is sharp, or has little loss, is the plasmon at 19.92 eV.", "The mean ε₂ of the transitions between bands is already over 1 at 0.3 eV, the lowest energy that is looked at, so no onset is given. A clear window, in which it stays under 1 just above the plasmon, is looked for only where the plasmon lies under 5 eV.", "The absorption of a small sphere of it in water has no strong, clear peak between 0.5 and 5 eV, but rises to 52 μm² per μm³ by 5 eV. The sphere's plasmon needs ε₁ near −3.5 and a small ε₂.", "From 1.09 eV to 1.59 eV, ε₁ is negative for one polarisation and positive for another, and that is the widest of several such stretches. But to count as hyperbolic it has to be larger in size than ε₂ in both, and no such range is 0.05 eV wide. Within that stretch it comes nearest at 1.40 eV, where ε is −5.5 + 41i along a, −0.88 + 37i along b and 4.1 + 40i along c."]}, "run_times": {"this_property": ["r²SCAN single point with independent-particle optics (6 atoms, 9×9×9 k-mesh, 110 bands, k·p interpolation between the k-points): 95 s on 4 vCPUs (AMD EPYC)."]}}